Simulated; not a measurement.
{"formula": "Hf3VS8", "space_group": "C2/m", "property": "electric field gradients and quadrupole couplings", "method": {"name": "r²SCAN+rVV10", "program": "dft", "known_error": "In our tests on 74 crystals, none a known magnet or with a U, 83 quadrupole couplings lay typically 10% from the measured ones, but small ones can be far off, and in four salts with nearly degenerate d orbitals Fe's Mössbauer splittings were mostly 1.6 to 3 times too large."}, "notes": ["The gradients are for atoms at rest. Vzz is the tensor's principal value of largest size. A coupling is the size of eQVzz/h, for the isotope's tabulated quadrupole moment Q (Stone, IAEA, INDC(NDS)-0833, 2021). A site's number counts its element's sites in the structure's order.", "Spin–orbit coupling is left out, which can move the gradients at and beside Hf. In our tests it moved some heavy elements' by next to nothing, and Bi's in Bi₂Se₃ by over half.", "The gradients are those of the magnetic state, whose order, uneven filling of the orbitals or slight distortion can give a site a gradient or an asymmetry that the structure's symmetry forbids. Where it makes a site's atoms differ, the largest is given. An NQR line leaves out the hyperfine field of that order, which would split it.", "The remaining notes are on the crystal's structure and ground state.", "r²SCAN+rVV10 can give a metal moments that are too large, or that the real one lacks, and can choose the wrong order."], "caution": "Some of these results are doubtful; see the notes after them.", "values": {"sites": {"Hf1": {"Vzz_1e21_V_per_m2": -4.12, "asymmetry": 0.02, "isotope": "177Hf", "quadrupole_coupling_size_MHz": 335, "highest_NQR_line_MHz": 71.9}, "Hf2": {"Vzz_1e21_V_per_m2": -4.48, "asymmetry": 0.11, "isotope": "177Hf", "quadrupole_coupling_size_MHz": 365, "highest_NQR_line_MHz": 78.2}, "V": {"Vzz_1e21_V_per_m2": 1.66, "asymmetry": 0.23, "Vzz_axis": "at 54° to its shortest bond (to S)", "isotope": "51V", "quadrupole_coupling_size_MHz": 2.08, "highest_NQR_line_MHz": 0.444}, "S1": {"Vzz_1e21_V_per_m2": 0.04}, "S2": {"Vzz_1e21_V_per_m2": 3.37, "asymmetry": 0.01, "isotope": "33S", "quadrupole_coupling_size_MHz": 5.66, "highest_NQR_line_MHz": 2.83}, "S3": {"Vzz_1e21_V_per_m2": 3.28, "asymmetry": 0.05, "isotope": "33S", "quadrupole_coupling_size_MHz": 5.51, "highest_NQR_line_MHz": 2.76}}}, "structure": {"cell": {"a": 12.325, "b": 7.121, "c": 7.266, "beta": 124.7}, "sites": [["Hf", "2a", 0, 0, 0], ["Hf", "4e", 0.25, 0.25, 0], ["V", "2b", 0, 0.5, 0], ["S", "4i", 0.2491, 0, 0.2451], ["S", "4i", 0.26, 0, 0.7616], ["S", "8j", 0.0001, 0.2606, 0.7636]], "relaxed_in": "r²SCAN+rVV10", "starting_structure": "a calculated one from the Alexandria database"}, "ground_state": {"method": "r²SCAN+rVV10", "program": "dft", "energy_above_hull_meV_per_atom": 67, "magnetic_order": "ferromagnetic", "kind_of_order_is_decided_in_this_method": false}, "notes_on_the_results": {"notes": ["By Löwdin's projections, V's d orbitals hold 3.56 electrons, and dxy + dx²−y² − (dxz + dyz)/2 − dz² is +0.23, with z along the axis of Vzz. These counts move charge from anions to cations, so they compare only between sites with like neighbours, and to about 0.03 electron. A positive imbalance makes Vzz more positive, but uneven p orbitals, which aren't counted, often outweigh it.", "At Hf1, Hf2, S1, S2 and S3, a coarser mesh of k-points may change the gradient by up to a quarter, or by 0.04 × 10²¹ V/m² where it is small.", "At S1 the asymmetry comes out as 0.82, and 33S's coupling and highest NQR line as 0.065 and 0.036 MHz. Only Vzz is given as a value, and it shows only that the gradient is near zero, since in a metal so small a one may be mostly the k-mesh's noise.", "Where the asymmetry is near 1, Vzz's sign and axis say little.", "The remaining notes are on the crystal's structure and ground state.", "The crystal's structure is within 0.1 Å of space group R-3m.", "The magnetic order is undecided, since the lowest states are too close to rank with confidence.", "The ground state's bands, in r²SCAN+rVV10, touch or overlap only slightly, and that functional can close a real gap."]}, "run_times": {"this_property": ["r²SCAN+rVV10 single point with electric field gradients, 2 runs (12 atoms, spin-polarised): 69 s (7×7×7 k-mesh) and 1.8 min (9×9×9 k-mesh) on 16 vCPUs (AMD EPYC).", "r²SCAN+rVV10 single point (12 atoms, 384 k-points, spin-polarised): 83 s on 16 vCPUs (AMD EPYC).", "Together these used 69 vCPU-minutes."]}}